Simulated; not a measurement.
{"formula": "Mg2SiSe4", "space_group": "Pnma", "property": "point defect", "of": {"defect": "Al on Si's site"}, "method": {"name": "r²SCAN supercell at one k-point, searched from several starting structures in PBEsol, corrected for its size, and set against HSE06's band edges", "program": "VASP 6.6.1, with our DFT code for the band edges and the permittivity, and pydefect 0.10.1 for the correction", "known_error": "Twenty-four acceptors' levels were 0.26 eV from measured ones on average, and mostly too deep, and localised holes were up to 0.8 eV too deep; formation energies were 0.5 eV off for Schottky and Frenkel pairs, nearly all in halides, and a like calculation of neutral oxygen vacancies was 0.8 eV off."}, "notes": ["Charges from +1 to −1 were calculated, in a supercell of 56 atoms whose images lie 10.0 Å apart. There, at one mean-value k-point, away from Γ, VASP relaxed seven defect structures with PBEsol, and then, with r²SCAN, the best at each charge that the defect held. A relaxation stops, often at its first step in the second functional, once it is predicted to gain under 4 meV more in the first or 8 meV in the second, and that gain is counted. One that runs out of steps may have up to 50 meV left. The size correction (after Kumagai and Oba) uses a static permittivity of 9.4 to 10.7 by axis.", "The remaining notes are on the crystal's structure and ground state.", "The gap in r²SCAN is typically 20 to 30% too narrow, by our tests."], "caution": "Some of these results are doubtful; see the notes after them.", "structure": {"cell": {"a": 13.405, "b": 7.831, "c": 6.254}, "sites": [["Mg", "4a", 0, 0, 0], ["Mg", "4c", 0.2318, 0.25, 0.4939], ["Si", "4c", 0.4111, 0.25, 0.9045], ["Se", "4c", 0.0677, 0.25, 0.7431], ["Se", "4c", 0.4076, 0.25, 0.2646], ["Se", "8d", 0.1673, 0.5212, 0.2491]], "relaxed_in": "r²SCAN", "starting_structure": "a calculated one from the Materials Project"}, "values": {"host_band_gap_eV": 3.07, "stable_charges": [0, -1], "further_charges_may_be_stable": true, "transition_levels": [{"charges": "0/-1", "above_valence_band_eV": 0.48, "below_conduction_band_eV": 2.58, "kind": "hole localised at the defect"}], "formation_energy_with_fermi_level_at_valence_band_top_eV": {"+1": 1.19, "0": 0.86, "-1": 1.34}, "formation_energy_with_fermi_level_in_mid_gap_eV": -0.19, "growth_for_these_energies": {"favours_the_defect": "most", "chemical_potentials_from_elements_at_0_K_eV": {"Al": -2.56, "Si": -1.64}, "in_equilibrium_with": ["solid MgSe from the Materials Project", "solid MgSe₂ from the Materials Project", "solid MgAl₂Se₄ (structure by analogy)"]}, "unpaired_electrons": {"0": 1, "-1": 0}, "capture_of_a_carrier": {"charge_before": 0, "captures": "electron", "zero_phonon_line_eV": 2.58, "relaxation_energy_eV": 0.57, "mean_phonon_energy_meV": 29, "huang_rhys_factor": 19.5, "classical_barrier_to_nonradiative_capture_eV": 1.78, "emission_peak_if_radiative_eV": 2.01, "emission_width_at_300_K_eV": 0.42}}, "ground_state": {"method": "r²SCAN", "program": "our DFT code", "energy_above_hull_meV_per_atom": 0, "magnetic_order": "none"}, "notes_on_the_results": {"notes": ["Aligned by the mean electrostatic potential, HSE06's valence-band top lies 0.35 eV below r²SCAN's, and its conduction-band bottom 0.11 eV above r²SCAN's, whose gap is 2.61 eV with the supercell's settings. Unless it is said below, a deep level stays put while those edges move, so its depth changes by that edge's shift.", "At the level (0/−1) the hole is localised on a single Se (one with 1 Al and 3 Mg neighbours). Its energy is taken from the orbital that it empties, in the distorted cell with that orbital filled, since r²SCAN would spread it out, and moves with the valence-band top from r²SCAN to HSE06. It isn't known whether the defect can turn positive, since no starting structure put a second hole into the first one's distortion.", "At a charge of −1, it has 4 Se at 2.34 to 2.39 Å, where Si had 4 Se at 2.25 to 2.29 Å. At a charge of 0 the defect has the localised hole. 60% of its orbital is on one Se, with 16% in all on two more Se nearby. The first Se's bond to Al, of 2.34 Å, lengthens by 0.04 Å, and its 3 bonds to Mg, of 2.66 Å, lengthen by between 0.05 and 0.28 Å. The Se moves 0.19 Å relative to those neighbours.", "At a charge of +1 it or the atoms near it can rearrange, but the best such structure that was found misses being stable by 0.33 eV where it comes nearest: it has 4 Se at 2.29 to 2.48 Å, where Si had 4 Se at 2.25 to 2.29 Å, and lies 0.6 Å off the site, and 2 Se atoms have moved 0.6 to 0.8 Å off their sites.", "At a charge of 0 the defect can capture an electron from the conduction-band bottom, which frees 2.58 eV. The atoms then move, by 3.2 amu^½ Å in mass-weighted distance, and give 0.57 eV to phonons, so the emission peaks at 2.01 eV. Of that relaxation, 0.15 eV is the correction for the cell's size, mostly for the ions' polarisation beyond it. The motion and its forces are only those within the cell. By the forces that set off that motion, the phonons' mean energy is 29 meV, and so the Huang–Rhys factor is 20. That makes the band 0.30 eV wide at half its height in the cold, and 0.42 eV at 300 K. The two states' parabolas cross 1.8 eV up, which is the classical barrier to capture without light. Any error in HSE06's gap passes into these energies. Stiff modes rule the phonons' mean energy, so the Huang–Rhys factor is a lower bound. In our tests in GaN, this method's emission peaks were 0.15 to 0.9 eV too low.", "With the Fermi level less than 1.72 eV below the conduction-band bottom its energy is below zero, so it would form until it had pushed the Fermi level back.", "Only the nearest neighbours are listed, so longer bonds may be left out. HSE06 often makes so wide a gap too narrow, by a few tenths of an eV or, in the widest, by over 2 eV, so levels may lie further from one edge or both than is given, and one just inside the true gap may be missed. The edges' error also passes into the formation energies of charged states, and of those with a shallow or localised carrier."]}, "run_times": {"this_property": ["Our DFT code, r²SCAN single point (28 atoms, 18 k-points): 23 s on 4 vCPUs (AMD EPYC).", "Our DFT code, HSE06 single point (28 atoms, 18 k-points): 1.9 min on 32 vCPUs (AMD EPYC).", "Our DFT code, r²SCAN single point with band energies (28 atoms, 32 k-points, bands at 4 k-points): 14 s on 16 vCPUs (AMD EPYC).", "Our DFT code, r²SCAN DFPT Γ-point phonons, permittivity and Born charges with their ground state (28 atoms, 24 k-points, further k-points of its own for the field's response): 3.7 min on 16 vCPUs (AMD EPYC).", "pydefect, finite-size charge corrections, 13 runs: 2 to 4 s each on 4 vCPUs (AMD EPYC), summing to 34 s.", "Its runs, timed or not, include those on the perfect crystal, and any on an element, but not those behind its hull of competing phases."]}}